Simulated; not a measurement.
{"formula": "C4H4FN3O", "space_group": "P2_1/c", "property": "band gap", "method": {"name": "HSE06, without phonons or spin–orbit coupling, but for the values that name the coupling", "program": "dft", "known_error": "In our tests on crystals of molecules or rare-gas atoms, HSE06's gap was 2 to 4.6 eV narrower than our G₀W₀'s and 3.8 narrower than one measured band gap, though 0.3 above one edge of absorption."}, "notes": ["Coordinates of k are in the reciprocal axes of the conventional cell."], "structure": {"cell": {"a": 3.968, "b": 9.448, "c": 12.929, "beta": 103.92}, "sites": [["C", "4e", 0.0228, 0.008, 0.1377], ["C", "4e", 0.0545, 0.2393, 0.6294], ["C", "4e", 0.1077, 0.6307, 0.4087], ["C", "4e", 0.4471, 0.1399, 0.2643], ["H", "4e", 0.0788, 0.0957, 0.888], ["H", "4e", 0.0616, 0.0261, 0.6071], ["H", "4e", 0.2261, 0.6243, 0.9935], ["H", "4e", 0.4255, 0.5804, 0.7512], ["O", "4e", 0.3024, 0.6377, 0.1559], ["N", "4e", 0.061, 0.6191, 0.9203], ["N", "4e", 0.299, 0.0137, 0.2225], ["N", "4e", 0.3213, 0.2377, 0.7152], ["F", "4e", 0.3871, 0.6356, 0.492]], "relaxed_in": "r²SCAN+rVV10", "starting_structure": "a measured one from the Crystallography Open Database"}, "values": {"band_gap_eV": 4.01, "gap_type": "indirect", "valence_top_at": "zone-boundary point k = (0.5, 0, 0)", "conduction_bottom_at": "Γ", "least_direct_gap_eV": 4.5, "least_direct_gap_at": "Γ", "band_gap_with_spin_orbit_eV": 4.01}, "ground_state": {"method": "r²SCAN+rVV10", "program": "dft", "energy_above_hull_meV_per_atom": 187, "band_gap_eV": 3.15, "magnetic_order": "none"}, "notes_on_the_results": {"notes": ["Spin–orbit coupling doesn't change the gap in r²SCAN on this structure, and so is taken not to change HSE06's."]}, "run_times": {"this_property": ["HSE06 single point with band energies (52 atoms, 12 k-points, bands at 7 k-points): 27 s on 16 vCPUs (AMD EPYC).", "r²SCAN single point (52 atoms, 20 k-points): 11 s on 4 vCPUs (AMD EPYC).", "r²SCAN single point (52 atoms, 84 k-points): 13 s on 16 vCPUs (AMD EPYC).", "r²SCAN single point with band energies, 3 runs (52 atoms, 20 k-points): from 9 s (bands at 9 k-points) to 18 s (bands at 81 k-points) on 16 vCPUs (AMD EPYC), summing to 38 s.", "r²SCAN+SOC single point with band energies (52 atoms, 20 k-points, with a search for the band edges over many further k-points): 21 s on 16 vCPUs (AMD EPYC).", "Together these used 27 vCPU-minutes.", "Of these, the runs added for a study of the band edges with spin–orbit coupling (methods run: r²SCAN, r²SCAN+SOC) used 20 vCPU-minutes.", "A calculation may also rest on runs that weren't added for it."]}}